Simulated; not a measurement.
{"formula": "ZnTi(BO3)2", "space_group": "P2_1/c", "property": "point defect", "of": {"defect": "Be on B's site"}, "method": {"name": "r²SCAN supercell at one k-point, searched from several starting structures in PBEsol, corrected for its size, and set against HSE06's band edges", "program": "VASP 6.6.1, with our DFT code for the band edges and the permittivity, and pydefect 0.10.1 for the correction", "known_error": "Twenty-four acceptors' levels were 0.26 eV from measured ones on average, and mostly too deep, and localised holes were up to 0.8 eV too deep; formation energies were 0.5 eV off for Schottky and Frenkel pairs, nearly all in halides, and a like calculation of neutral oxygen vacancies was 0.8 eV off."}, "notes": ["Charges from +1 to −1 were calculated, in a supercell of 120 atoms whose images lie 10.5 Å apart. There, at one mean-value k-point, away from Γ, VASP relaxed nine defect structures with PBEsol, and then, with r²SCAN, the best at each charge that the defect held. A relaxation stops, often at its first step in the second functional, once it is predicted to gain under 4 meV more in the first or 8 meV in the second, and that gain is counted. One that runs out of steps may have up to 50 meV left. The size correction (after Kumagai and Oba) uses a static permittivity of 17 to 26 by axis.", "The remaining notes are on the crystal's structure and ground state.", "In a wide-gap oxide of Ti, V, Nb, Ta, Mo or W, the gap in r²SCAN is typically 0 to 15% below the measured edge of absorption, by our tests."], "caution": "Some of these results are doubtful; see the notes after them.", "structure": {"cell": {"a": 4.433, "b": 5.65, "c": 8.614, "beta": 119.54}, "sites": [["Zn", "2a", 0, 0, 0], ["Ti", "2d", 0.5, 0, 0.5], ["B", "4e", 0.2483, 0.1294, 0.7472], ["O", "4e", 0.0642, 0.6735, 0.904], ["O", "4e", 0.2742, 0.1959, 0.9081], ["O", "4e", 0.4766, 0.5385, 0.7628]], "relaxed_in": "r²SCAN", "starting_structure": "a calculated one from the Open Quantum Materials Database"}, "values": {"host_band_gap_eV": 4.38, "stable_charges": [1, 0, -1], "transition_levels": [{"charges": "+1/0", "above_valence_band_eV": null, "below_conduction_band_eV": null}, {"charges": "0/-1", "above_valence_band_eV": 1.03, "below_conduction_band_eV": 3.35, "kind": "hole localised at the defect"}], "formation_energy_with_fermi_level_at_valence_band_top_eV": {"+1": 1.69, "0": 2.36, "-1": 3.4}, "formation_energy_with_fermi_level_in_mid_gap_eV": 1.2, "growth_for_these_energies": {"favours_the_defect": "most", "chemical_potentials_from_elements_at_0_K_eV": {"Be": -5.0, "B": -4.76}, "in_equilibrium_with": ["the phases into which the crystal would decompose, in its place", "O₂ gas at 1000 K and 1 bar", "solid Zn₄B₆O₁₃ from the Materials Project", "solid ZnB₄O₇ from the Materials Project", "solid BeB₂O₄ from our own calculations"]}, "unpaired_electrons": {"+1": 0, "0": 1, "-1": 0}, "capture_of_a_carrier": {"charge_before": 0, "captures": "electron", "zero_phonon_line_eV": 3.35, "relaxation_energy_eV": 1.27, "mean_phonon_energy_meV": 69, "huang_rhys_factor": 18.4, "classical_barrier_to_nonradiative_capture_eV": 0.85, "emission_peak_if_radiative_eV": 2.08, "emission_width_at_300_K_eV": 0.75}}, "ground_state": {"method": "r²SCAN", "program": "our DFT code", "energy_above_hull_meV_per_atom": 72, "magnetic_order": "none"}, "notes_on_the_results": {"notes": ["Aligned by the mean electrostatic potential, HSE06's valence-band top lies 0.83 eV below r²SCAN's, and its conduction-band bottom 0.56 eV above r²SCAN's, whose gap is 2.99 eV with the supercell's settings. Unless it is said below, a deep level stays put while those edges move, so its depth changes by that edge's shift.", "The level (+1/0) isn't settled, since if the localised hole comes out too deep, it comes out too near the valence band. The crossing (+1/−1) doesn't depend on that, and lies 0.85 eV above the valence-band top. At the level (0/−1) the hole is localised on a single O (one with 1 Be, 1 Ti and 1 Zn neighbours). Its energy is taken from the orbital that it empties, in the distorted cell with that orbital filled, since r²SCAN would spread it out, and moves with the valence-band top from r²SCAN to HSE06.", "At a charge of −1, it has 3 O at 1.53 Å, where B had 3 O at 1.38 Å. At a charge of +1, it has 4 O at 1.51 to 1.63 Å, where B had 3 O at 1.38 Å, and lies 0.7 Å off the site, and one O atom has moved 0.8 Å off its site, and two O have formed a bond of 1.51 Å. At a charge of 0 the defect has the localised hole. 72% of its orbital is on one O. The O's bond to Be, of 1.52 Å, lengthens by 0.02 Å, its bond to Ti, of 1.83 Å, lengthens by 0.28 Å, and its bond to Zn, of 2.03 Å, lengthens by 0.04 Å.", "These energies put the crystal 72 meV per atom above its competing phases of other formulas, so it is taken as level with them, which narrows the chemical potentials' range or fixes them.", "At a charge of 0 the defect can capture an electron from the conduction-band bottom, which frees 3.35 eV. The atoms then move, by 2.4 amu^½ Å in mass-weighted distance, and give 1.27 eV to phonons, so the emission peaks at 2.08 eV. Of that relaxation, 0.33 eV is the correction for the cell's size, mostly for the ions' polarisation beyond it. The motion and its forces are only those within the cell. By the forces that set off that motion, the phonons' mean energy is 69 meV, and so the Huang–Rhys factor is 18. That makes the band 0.70 eV wide at half its height in the cold, and 0.75 eV at 300 K. The two states' parabolas cross 0.85 eV up, which is the classical barrier to capture without light. Any error in HSE06's gap passes into these energies. Stiff modes rule the phonons' mean energy, so the Huang–Rhys factor is a lower bound. The electron is taken from its band's edge, though by this method it first traps itself in this crystal, by 0.74 eV, which would lower the zero-phonon line by as much. In our tests in GaN, this method's emission peaks were 0.15 to 0.9 eV too low.", "By this method a hole also traps itself in the perfect crystal, by 0.75 eV, so no more than the rest of its depth binds it to the defect.", "These numbers aren't settled, and are only for information. Counted from the valence-band top, the runs put the level (+1/0) at 0.67 eV.", "O₂ is taken as no richer than at 1000 K and 1 bar, and all else is at 0 K. With the Fermi level less than 0.99 eV below the conduction-band bottom its energy is below zero, so it would form until it had pushed the Fermi level back. No growth is in equilibrium with so unstable a crystal. Its own atoms' chemical potentials are on average 0.07 eV higher than those that are used, and one element's may be many times that, which would shift the formation energies, but not the levels.", "The charge 0 is stable by only 0.18 eV, which is within this method's error, so it may not be stable at all. This Be has no valence electron left to give once the defect's charge is −1, so at +1 the further holes are on the host's atoms. Only the nearest neighbours are listed, so longer bonds may be left out. In such a compound of Ti, HSE06's gap may be too wide as well as too narrow, and the levels' depths err with it. The edges' error also passes into the formation energies of charged states, and of those with a shallow or localised carrier."]}, "run_times": {"this_property": ["Our DFT code, r²SCAN single point (20 atoms, 48 k-points): 5 s on 4 vCPUs (AMD EPYC).", "Our DFT code, HSE06 single point with band energies (20 atoms, 36 k-points, bands at 5 k-points): 2.6 min on 16 vCPUs (Intel Xeon).", "Our DFT code, r²SCAN single point with band energies (20 atoms, 96 k-points, bands at 4 k-points): 15 s on 4 vCPUs (Intel Xeon).", "Our DFT code, r²SCAN DFPT Γ-point phonons, permittivity and Born charges with their ground state (20 atoms, 48 k-points, further k-points of its own for the field's response): 46 s on 16 vCPUs (Intel Xeon).", "pydefect, finite-size charge corrections, 15 runs: 2 to 4 s each on 4 vCPUs (AMD EPYC), summing to 38 s.", "Its runs, timed or not, include those on the perfect crystal, and any on an element, but not those behind its hull of competing phases."]}}